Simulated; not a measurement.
{"material": "amorphous Hf₀.₉Y₀.₁O₁.₉₅ on monolayer WS₂", "family": "amorphous insulators on monolayer channels", "design": {"channel": "WS2", "host": "Hf", "guest": "Y", "share": 0.1, "nitrogen": 0}, "what": "one cell of amorphous Hf₀.₉Y₀.₁O₁.₉₅", "formula": "Hf32Y4O70", "method": "Quenched from the melt with the learned potential PET-MAD, which also gave the vibrations, and relaxed with its cell in r²SCAN (our DFT code). The gap with vibrations is from one snapshot, so its difference from the gap at rest is noisy. A gap is at Γ. It passes over one filled level for every 20 anions, and up to as many empty ones that are spread over fewer than ten atoms. The optical permittivity is from r²SCAN in VASP.", "check_against_measurements": {"summary": "This method failed its check, against 20 barriers for holes by photoemission on MoS₂ and WS₂ of one or more layers. A change of insulator was 1.31 eV off (root mean square), where 0.5 was allowed and predicting no change gives 1.28. The values were 1.0 eV off, and the worst, one each of TiO₂ and ZnO, 2.5 eV. Three changes of channel on silica were 0.95 eV off, against 0.57. Six conduction edges by internal photoemission were from 0.4 eV too low to 1.4 eV too high. These figures are from before hydrogen was tethered to the anions in the melt. The channel's gap, which the barrier for electrons subtracts, is unchecked, as are the density, the permittivity and the bonds.", "properties": {}}, "caveats": ["By our own rule, a cell is partly crystallised if its cations' strongest Bragg peak is over half a perfect crystal's. Glassy ones have 0.15 to 0.4 of it, and some lie between.", "The hybrid's gaps of these glasses can miss those of real films by about 2 eV either way. Silica's is 9.9 eV against a measured 8.9 (Afanas'ev and Stesmans, 2000)."], "quench_ps": 13.8, "partly_crystallised": false, "density_g_cm3": 8.15, "optical_permittivity_zz": 3.897, "gap_ev": {"r2scan": 4.569, "hse06": 5.64, "dielectric_dependent_pbe0": 6.456, "dielectric_dependent_pbe0_with_vibrations": 6.243}, "cations": {"Hf": {"anions_around": 6.125, "median_bond_angstrom": 2.1}, "Y": {"anions_around": 6.75, "median_bond_angstrom": 2.328}}, "largest_force_left_ev_angstrom": 0.026, "structure_from_learned_potential": {"lattice_angstrom": [[11.344, 0.0, 0.0], [0.0, 11.344, 0.0], [0.0, 0.0, 11.344]], "sites_fractional": [["O", 0.4186, 0.0846, 0.3186], ["O", 0.1215, 0.0441, 0.6031], ["O", 0.2016, 0.0402, 0.169], ["O", 0.2942, 0.5857, 0.3265], ["O", 0.7452, 0.8596, 0.4843], ["O", 0.6028, 0.4279, 0.0711], ["Hf", 0.6879, 0.2791, 0.0222], ["Hf", 0.0444, 0.6681, 0.6414], ["Hf", 0.6706, 0.5937, 0.0587], ["Hf", 0.5784, 0.0897, 0.2186], ["Hf", 0.1139, 0.5875, 0.9169], ["Hf", 0.0257, 0.7696, 0.1965], ["Hf", 0.8613, 0.5906, 0.342], ["O", 0.7394, 0.2357, 0.4765], ["O", 0.5974, 0.2631, 0.2737], ["O", 0.7644, 0.601, 0.2017], ["Hf", 0.0526, 0.1079, 0.2247], ["O", 0.3419, 0.9157, 0.7155], ["O", 0.512, 0.215, 0.0643], ["Hf", 0.9648, 0.3262, 0.0536], ["O", 0.8202, 0.3573, 0.6754], ["O", 0.5522, 0.3846, 0.5362], ["Y", 0.5, 0.6073, 0.7392], ["Hf", 0.4661, 0.3755, 0.1786], ["O", 0.9065, 0.6407, 0.5298], ["O", 0.8173, 0.768, 0.7315], ["O", 0.1446, 0.1635, 0.3941], ["O", 0.4199, 0.7849, 0.2798], ["O", 0.691, 0.5444, 0.6665], ["Y", 0.1732, 0.4497, 0.2262], ["Y", 0.2549, 0.0985, 0.7226], ["Hf", 0.8651, 0.7348, 0.9028], ["O", 0.8876, 0.7718, 0.3157], ["Hf", 0.4147, 0.093, 0.9615], ["O", 0.728, 0.1246, 0.9246], ["O", 0.4597, 0.001, 0.1179], ["O", 0.9645, 0.1439, 0.0576], ["O", 0.8455, 0.4095, 0.3844], ["Hf", 0.3212, 0.7316, 0.4213], ["O", 0.8735, 0.0279, 0.528], ["O", 0.8205, 0.5638, 0.9578], ["O", 0.0656, 0.288, 0.1998], ["O", 0.9695, 0.6112, 0.801], ["Hf", 0.3473, 0.672, 0.1456], ["O", 0.3585, 0.8389, 0.0546], ["O", 0.0273, 0.5974, 0.2593], ["O", 0.9284, 0.9447, 0.1694], ["Hf", 0.7698, 0.2033, 0.7724], ["O", 0.3384, 0.4894, 0.1201], ["O", 0.6121, 0.5573, 0.8791], ["Hf", 0.7546, 0.4718, 0.8176], ["O", 0.139, 0.2587, 0.6688], ["O", 0.4551, 0.7656, 0.8507], ["Hf", 0.2188, 0.4105, 0.663], ["O", 0.3269, 0.309, 0.2707], ["O", 0.113, 0.5183, 0.5875], ["O", 0.3753, 0.1888, 0.5885], ["O", 0.7047, 0.764, 0.9777], ["O", 0.2826, 0.9148, 0.4141], ["O", 0.0048, 0.8471, 0.6221], ["Hf", 0.3259, 0.9382, 0.2324], ["O", 0.524, 0.9889, 0.5582], ["O", 0.1663, 0.7301, 0.7895], ["O", 0.1867, 0.4666, 0.8237], ["O", 0.5242, 0.9796, 0.8894], ["O", 0.6319, 0.186, 0.6605], ["Hf", 0.7794, 0.2579, 0.3024], ["Hf", 0.6783, 0.0591, 0.5326], ["Hf", 0.5215, 0.9087, 0.7111], ["Hf", 0.8804, 0.9442, 0.7054], ["O", 0.4167, 0.6331, 0.532], ["O", 0.2496, 0.6692, 0.9919], ["Hf", 0.8262, 0.0169, 0.0392], ["Y", 0.0021, 0.1841, 0.5494], ["O", 0.6355, 0.3294, 0.8365], ["Hf", 0.7277, 0.4159, 0.5301], ["O", 0.5187, 0.6828, 0.0912], ["Hf", 0.2894, 0.8249, 0.8774], ["O", 0.9182, 0.1215, 0.7292], ["O", 0.7059, 0.5824, 0.4476], ["O", 0.2, 0.7842, 0.2213], ["Hf", 0.5468, 0.8499, 0.0228], ["O", 0.3993, 0.4387, 0.7029], ["O", 0.1705, 0.7377, 0.5163], ["Hf", 0.7391, 0.7087, 0.5732], ["O", 0.0744, 0.4646, 0.0454], ["O", 0.5138, 0.4879, 0.2985], ["O", 0.3992, 0.2012, 0.8241], ["O", 0.843, 0.3253, 0.9112], ["O", 0.6703, 0.9482, 0.1123], ["O", 0.9056, 0.1361, 0.3288], ["O", 0.2665, 0.0117, 0.9083], ["Hf", 0.4878, 0.2838, 0.6904], ["O", 0.8197, 0.3541, 0.1421], ["O", 0.0383, 0.9433, 0.3533], ["O", 0.7393, 0.1526, 0.1453], ["Hf", 0.8528, 0.9424, 0.3612], ["Hf", 0.3118, 0.2012, 0.4123], ["Hf", 0.1252, 0.9097, 0.4979], ["O", 0.7083, 0.9853, 0.7019], ["O", 0.2927, 0.3753, 0.4839], ["O", 0.5822, 0.7585, 0.6502], ["O", 0.8865, 0.9219, 0.8939], ["O", 0.6905, 0.0374, 0.3479], ["O", 0.001, 0.7286, 0.0249], ["Hf", 0.4281, 0.4808, 0.446]]}, "structure_after_r2scan": {"lattice_angstrom": [[11.24, -0.0, -0.192], [-0.0, 11.719, 0.131], [-0.192, 0.131, 11.121]], "sites_fractional": [["O", 0.423, 0.0809, 0.3158], ["O", 0.1052, 0.0378, 0.6244], ["O", 0.193, 0.0213, 0.176], ["O", 0.3014, 0.5824, 0.3248], ["O", 0.7421, 0.8336, 0.459], ["O", 0.6136, 0.4283, 0.0765], ["Hf", 0.6922, 0.2807, 0.0265], ["Hf", 0.0471, 0.6693, 0.6379], ["Hf", 0.6659, 0.5965, 0.057], ["Hf", 0.5835, 0.0907, 0.2164], ["Hf", 0.1231, 0.5819, 0.9129], ["Hf", 0.038, 0.734, 0.1987], ["Hf", 0.8606, 0.591, 0.3497], ["O", 0.7573, 0.2379, 0.4913], ["O", 0.6017, 0.2583, 0.2789], ["O", 0.772, 0.6078, 0.1979], ["Hf", 0.0533, 0.1032, 0.2307], ["O", 0.331, 0.922, 0.7051], ["O", 0.519, 0.2132, 0.064], ["Hf", 0.9735, 0.3238, 0.0564], ["O", 0.8109, 0.3764, 0.6825], ["O", 0.5531, 0.3722, 0.5339], ["Y", 0.4773, 0.6189, 0.7353], ["Hf", 0.4747, 0.3751, 0.1817], ["O", 0.8986, 0.6423, 0.5342], ["O", 0.8122, 0.7701, 0.7283], ["O", 0.1597, 0.1507, 0.3981], ["O", 0.4252, 0.7843, 0.2849], ["O", 0.6671, 0.548, 0.6626], ["Y", 0.1883, 0.4378, 0.2326], ["Y", 0.2515, 0.1074, 0.7209], ["Hf", 0.863, 0.7348, 0.9017], ["O", 0.9104, 0.7676, 0.3106], ["Hf", 0.4218, 0.0944, 0.958], ["O", 0.7318, 0.1363, 0.9224], ["O", 0.4617, 0.0006, 0.1147], ["O", 0.9686, 0.1479, 0.0522], ["O", 0.8395, 0.4153, 0.3846], ["Hf", 0.314, 0.7302, 0.4154], ["O", 0.8591, 0.0147, 0.5292], ["O", 0.81, 0.5701, 0.9475], ["O", 0.0785, 0.2811, 0.2004], ["O", 0.9784, 0.6225, 0.8031], ["Hf", 0.3541, 0.6696, 0.1496], ["O", 0.3595, 0.8382, 0.0574], ["O", 0.0324, 0.5777, 0.2656], ["O", 0.9187, 0.9713, 0.187], ["Hf", 0.7769, 0.2214, 0.7721], ["O", 0.3493, 0.4918, 0.1218], ["O", 0.5886, 0.5578, 0.8808], ["Hf", 0.7308, 0.4768, 0.8181], ["O", 0.1297, 0.2596, 0.6583], ["O", 0.4529, 0.7753, 0.8524], ["Hf", 0.209, 0.4079, 0.6505], ["O", 0.3326, 0.2961, 0.2525], ["O", 0.1074, 0.521, 0.5774], ["O", 0.3736, 0.1966, 0.5869], ["O", 0.7009, 0.7634, 0.9761], ["O", 0.2868, 0.9087, 0.417], ["O", 0.0059, 0.843, 0.6302], ["Hf", 0.333, 0.9361, 0.2353], ["O", 0.52, 0.0005, 0.5506], ["O", 0.1862, 0.7205, 0.7803], ["O", 0.1956, 0.4685, 0.8144], ["O", 0.5243, 0.9824, 0.8824], ["O", 0.6297, 0.1827, 0.6706], ["Hf", 0.7855, 0.2606, 0.3087], ["Hf", 0.6781, 0.0696, 0.5367], ["Hf", 0.5179, 0.9128, 0.7016], ["Hf", 0.8789, 0.9419, 0.706], ["O", 0.4103, 0.6338, 0.5338], ["O", 0.2468, 0.6727, 0.9989], ["Hf", 0.8288, 0.0248, 0.0364], ["Y", 0.9943, 0.1682, 0.5373], ["O", 0.6228, 0.3336, 0.8358], ["Hf", 0.7222, 0.421, 0.5273], ["O", 0.5234, 0.6884, 0.098], ["Hf", 0.2881, 0.8304, 0.8757], ["O", 0.9029, 0.121, 0.7231], ["O", 0.7026, 0.5819, 0.4435], ["O", 0.2065, 0.7721, 0.2346], ["Hf", 0.5483, 0.8519, 0.0213], ["O", 0.3942, 0.4408, 0.672], ["O", 0.1647, 0.7387, 0.512], ["Hf", 0.7265, 0.7073, 0.5724], ["O", 0.0818, 0.4606, 0.0418], ["O", 0.5137, 0.4727, 0.3143], ["O", 0.394, 0.2103, 0.8251], ["O", 0.8377, 0.335, 0.9141], ["O", 0.6746, 0.954, 0.1061], ["O", 0.9208, 0.1562, 0.3426], ["O", 0.2718, 0.0153, 0.9056], ["Hf", 0.4898, 0.2886, 0.6943], ["O", 0.8306, 0.3494, 0.1474], ["O", 0.0342, 0.9582, 0.3841], ["O", 0.7451, 0.1551, 0.1497], ["Hf", 0.8534, 0.9306, 0.3619], ["Hf", 0.3224, 0.1992, 0.405], ["Hf", 0.139, 0.911, 0.5174], ["O", 0.7015, 0.9694, 0.6932], ["O", 0.2794, 0.3763, 0.4598], ["O", 0.5699, 0.7631, 0.6463], ["O", 0.8852, 0.9199, 0.8978], ["O", 0.6969, 0.0411, 0.3523], ["O", 0.0029, 0.7218, 0.0238], ["Hf", 0.4201, 0.4808, 0.4584]]}, "run_times": ["r²SCAN and HSE06 on the channel in our DFT code, 2 runs (3 to 12 atoms): 22 to 28 s each on 16 vCPUs (AMD EPYC, Intel Xeon).", "melt, quench and vibrations of the glass with PET-MAD, 6 runs (106 atoms): 2,317 to 2,906 s each on 4 vCPUs (AMD EPYC).", "r²SCAN relaxation of the glass in our DFT code, 6 runs (106 atoms): 122 to 735 s each on 16 vCPUs (AMD EPYC, Intel Xeon).", "levels of the glass in our DFT code, once with HSE06 and twice with dielectric-dependent PBE0, 6 runs (106 atoms): 489 to 1,132 s each on 16 vCPUs (AMD EPYC, Intel Xeon).", "melt and quench of the film with PET-MAD, 16 runs (124 atoms): 1,619 to 2,189 s each on 4 vCPUs (AMD EPYC).", "relaxation of the sheet on the film with PET-MAD and D3, 16 runs (160 atoms): 513 to 667 s each on 4 vCPUs (AMD EPYC).", "r²SCAN+rVV10 relaxation of the stack in our DFT code, 16 runs (160 atoms): 81 to 304 s each on 16 vCPUs (AMD EPYC, Intel Xeon)."]}